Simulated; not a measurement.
{"property": "formation energy and charge levels of a defect in a 2D semiconductor or insulator", "host": "monolayer SnS₂ (1T)", "formula": "SnS2", "defect": "In on a site of Sn beside an adatom of H", "symbol": "In_Sn–H_ad", "series": ["Atoms on a site of Sn, beside an adatom of H, in monolayer SnS₂, with what is put in changing", "Monolayers with In on the site of a cation beside H as an adatom, with the host changing"], "method": "Plane-wave PAW DFT in our DFT code, on a free-standing monolayer that repeats only in its plane, with no symmetry and no vibrations. r²SCAN+rVV10 made 115 rough relaxations in a cell of 36 sites at one k-point, from different sites, remade bonds, random moves and net spins, and from the lowest neutral shapes among 120 relaxations in a learned potential. The search had no starts from the learned potential PET-MAD. In 3,051 other cases its starts gave a neutral form over 0.1 eV (4% of a typical gap) below the other first starts' in 1.0%, and such a form of another defect in 2.4%. That test covered only neutral states. r²SCAN+rVV10 relaxed the lowest few at each charge in the main cell of 108 sites at Γ, and HSE06, which has no dispersion here, relaxed the lowest few of those, and each charge's shape at the next. r²SCAN+rVV10 also tried HSE06's lowest. rev-vdW-DF2 relaxed only r²SCAN+rVV10's lowest, or failing that HSE06's. Each of these three functionals has its own lattice, which is held. Forces were brought under 0.025 eV/Å. The charges from −2 to +2 were tried. The screened hybrid is a single point on HSE06's structure. It is r²SCAN with a share of exact exchange that follows the sheet's calculated screening, from 13% at short range to 100% at long range. Spin–orbit coupling is only in the values that name it, which are single points with any moment along the normal. Each listed charge's lowest state in the main cell was tested by our DFT code's search for lower electronic states. A charged cell is corrected to a lone defect by our own form of the dielectric-slab correction (after Komsa and others, Phys. Rev. X 4, 031044), with r²SCAN+rVV10's static polarisabilities and the far atoms' potentials.", "lab_check_and_known_error": "This kind missed its lab check for levels, sites and ionisation energies, and passed it for the type of doping. The levels were measured by tunnelling in Mo and W dichalcogenides on substrates, while these sheets are free, and are themselves uncertain by 0.1 to 0.35 eV. With spin–orbit shifts added, HSE06's one-electron levels missed 21 measured depths by 0.30 eV on average (14% of the gap, against a mark of 10%), mostly by being shallower, and ordered 87% of clearly different pairs rightly. Its charge transition levels missed 12 by 0.29 eV (15%), the screened hybrid's by 0.27 (14%), and both ordered only 55% rightly. HSE06 had the measured type of doping in 24 of 26 cases, and the site, shape or spin in 10 of 14, some of them measured on thicker crystals, and two hosts' ionisation energies missed by 3% on average. Before doubtful measurements were set aside those were 25 of 29, 10 of 15 and, for three hosts, 6%. No formation energy was checked against a measurement. In r²SCAN+rVV10, and mostly in Mo and W dichalcogenides, a cell about twice as large moved formation energies and levels by 0.02 eV on average (under 1% of the mean energy or gap), though a shallow carrier's can move by 0.2. In that functional VASP repeated 49 formation energies to 0.02 eV on average (0.7% of their mean size), and 99 levels to under 0.01 eV (0.3% of the gap). In 59 cases from across this kind, a search with three times the starts found an HSE06 state that was over 0.1 eV lower (4% of a typical gap) at 10 of 195 charges, by up to 0.85 eV, though at none in a Mo or W dichalcogenide.", "definitions": "A defect counts as named while its guests stay near their sites and no other atom leaves its own by most of a bond. Other defects of the same atoms, such as swaps, weren't searched in full. Charge transition levels are thermodynamic, between the lowest shapes and spins found at each charge, and include the weakly screened energy of charging a sheet in vacuum. Of the band gaps, only the screened hybrid's and G₀W₀'s have that energy too, so a level just beyond another method's edge (a negative depth) can be inside a free sheet's gap. The screened hybrid's depths can be a few tenths of an eV too large, as its gap is mostly wider than G₀W₀'s and lacks spin–orbit coupling. A substrate or a dielectric would narrow the gap, and make donors and acceptors shallower. A carrier spreads over the cell if its mean weight on the outer half of the atoms is over 60% of that on all. A charge that is only such a carrier isn't counted, and a method that doesn't hold a charge has no value for its levels. A defect that is positive at mid-gap acts as a donor, and one that is negative as an acceptor, while a neutral one may still be a deep trap. There two charges are given where a level lies within 0.1 eV, and a neutral defect's spread carrier counts as given up. The screening length is 2π times the in-plane polarisability. One-electron levels are Kohn–Sham eigenvalues above that method's valence band, aligned by the far atoms with no charge correction. They're among the ten bands on either side of the last filled one, less those that spread over the cell. Without spin or spin–orbit coupling each holds two electrons. HSE06's solid reservoirs have r²SCAN+rVV10's cells, which are scaled to its own minimum unless they hold layers, chains or molecules. In a limit that is rich in one of the host's elements, the monolayer sets the other's, and no further compound is considered. A method in which the monolayer is unstable against its elements has no such limits. Heights count from the bent sheet, and nearest atoms are in Å from the defect's middle, with z along the normal. Moments are Hirshfeld's. A small v is a vacancy.", "notes": ["In_Sn–H_ad(+1) is counted, in r²SCAN+rVV10 and the runs that start from it, with another shape. There: One In lies 0.31 Å along the normal and 0.22 Å sideways from a site of Sn, with 5 S at 2.49, 2.54 (×2) and 2.61 (×2) Å. From it, that site's other neighbours are 1 S at 3.14 Å. One H lies 1.07 Å beyond the sheet's outer plane of atoms, leaning from its nearest atom, with 1 S at 1.35 Å. The In and the H are 4.49 Å apart."], "host_values": {"lattice_constants_Å": {"HSE06": [3.66], "r²SCAN+rVV10": [3.655], "rev-vdW-DF2": [3.683]}, "bonds_in_HSE06_Å": {"Sn–S": [2.56]}, "band_gap_eV": {"HSE06": 2.52, "screened hybrid": 3.58, "r²SCAN+rVV10": 1.95, "rev-vdW-DF2": 1.48, "r²SCAN+rVV10 with spin–orbit coupling": 1.96, "G₀W₀ from r²SCAN, on HSE06's structure": 3.38}, "valence_band_from_the_vacuum_eV": {"HSE06": -7.44, "screened hybrid": -8.03, "r²SCAN+rVV10": -7.11, "rev-vdW-DF2": -6.95, "r²SCAN+rVV10 with spin–orbit coupling": -7.11}, "static_screening_length_in_r²SCAN+rVV10_Å": 46.2, "carriers_trapped_by_the_perfect_sheet": {"about": "In the same cells and methods, the sheet with no defect was searched for a pair of holes or of electrons that traps itself, from joined atoms and broken bonds, and in HSE06 for a single carrier, from a few distortions. A positive depth means that they are lower trapped than in the band, and a negative one that the state is metastable. No barrier to trapping was calculated, and none of this was checked against a measurement.", "states": [{"carriers": "two holes", "structure_in_HSE06": "Of the host's atoms, these have drawn together: S–S from 3.66 to 2.11 Å. Of the host's atoms, these have drawn apart: S–Sn from 2.56 to 3.73 Å and S–Sn from 2.56 to 3.74 Å. The sheet bends by 0.2 Å across the cell.", "transition": "(+2/0)", "above_the_valence_band_eV": {"HSE06": 0.08, "screened hybrid": 0.51, "r²SCAN+rVV10": -0.37}}]}, "formation_energy_eV_per_formula_unit": {"HSE06": -1.36, "r²SCAN+rVV10": -1.38, "rev-vdW-DF2": -1.11}}, "formation_energy_when_neutral_eV": {"from solid In (I4/mmm), H₂ gas and α-Sn": {"HSE06": -0.25, "r²SCAN+rVV10": -0.22, "rev-vdW-DF2": -0.05}, "on the two limits": "They are lower bounds, since a guest's own compounds with the host's elements may form first, which can raise them by several eV.", "Sn-rich, with In from solid In (I4/mmm) and H from H₂ gas": {"HSE06": -0.25, "r²SCAN+rVV10": -0.22, "rev-vdW-DF2": -0.05}, "S-rich, with In from solid In (I4/mmm) and H from H₂ gas": {"HSE06": -1.6, "r²SCAN+rVV10": -1.6, "rev-vdW-DF2": -1.16}}, "energy_to_part_it_into_its_two_neutral_defects_eV": {"HSE06": 2.3, "r²SCAN+rVV10": 1.97, "rev-vdW-DF2": 1.56}, "charge_with_the_Fermi_level_at_mid_gap": {"HSE06": "0", "screened hybrid": "0", "r²SCAN+rVV10": "0", "rev-vdW-DF2": "0"}, "charges_stable_within_the_gap": {"HSE06": [2, 0], "screened hybrid": [2, 0, -1]}, "charge_transition_levels": [{"transition": "(+2/+1)", "from_the_vacuum_eV": {"HSE06": -6.66, "screened hybrid": -6.89, "r²SCAN+rVV10": -7.19, "r²SCAN+rVV10 with spin–orbit coupling": -7.18}, "above_the_valence_band_eV": {"HSE06": 0.78, "screened hybrid": 1.13, "r²SCAN+rVV10": -0.07, "r²SCAN+rVV10 with spin–orbit coupling": -0.07}, "below_the_conduction_band_eV": {"HSE06": 1.74, "screened hybrid": 2.45, "r²SCAN+rVV10": 2.03, "r²SCAN+rVV10 with spin–orbit coupling": 2.02}, "notes_on_the_results": {"caution": ["At the charge +1, r²SCAN+rVV10 has another shape or spin than HSE06, and rev-vdW-DF2 starts from that. In HSE06 the charge +1 is never the lowest (negative U)."]}}, {"transition": "(+1/0)", "caution": "Some of these results are doubtful; see the notes after them.", "from_the_vacuum_eV": {"HSE06": -7.53, "screened hybrid": -7.63, "r²SCAN+rVV10": -7.31, "r²SCAN+rVV10 with spin–orbit coupling": -7.31}, "above_the_valence_band_eV": {"HSE06": -0.09, "screened hybrid": 0.4, "r²SCAN+rVV10": -0.19, "r²SCAN+rVV10 with spin–orbit coupling": -0.19}, "below_the_conduction_band_eV": {"HSE06": 2.61, "screened hybrid": 3.19, "r²SCAN+rVV10": 2.15, "r²SCAN+rVV10 with spin–orbit coupling": 2.15}, "notes_on_the_results": {"caution": ["In HSE06 and the screened hybrid the perfect sheet's own level for trapped holes is deeper than this one or within 0.2 eV of it, so in this step the defect holds them little better, if at all. At the charge +1, r²SCAN+rVV10 has another shape or spin than HSE06, and rev-vdW-DF2 starts from that. In HSE06 the charge +1 is never the lowest (negative U)."]}}, {"transition": "(0/-1)", "from_the_vacuum_eV": {"HSE06": -4.61, "screened hybrid": -4.66}, "above_the_valence_band_eV": {"HSE06": 2.83, "screened hybrid": 3.36}, "below_the_conduction_band_eV": {"HSE06": -0.31, "screened hybrid": 0.22}}, {"transition": "(-1/-2)", "caution": "Some of these results are doubtful; see the notes after them.", "from_the_vacuum_eV": {"HSE06": -4.28, "screened hybrid": -4.27}, "above_the_valence_band_eV": {"HSE06": 3.16, "screened hybrid": 3.75}, "below_the_conduction_band_eV": {"HSE06": -0.64, "screened hybrid": -0.17}, "notes_on_the_results": {"caution": ["At the charge -2 the carrier is lower when spread over the cell in r²SCAN+rVV10, where a higher state that holds it is counted."]}}, {"transition": "(+2/0)", "from_the_vacuum_eV": {"HSE06": -7.1, "screened hybrid": -7.26, "r²SCAN+rVV10": -7.25, "rev-vdW-DF2": -7.1, "r²SCAN+rVV10 with spin–orbit coupling": -7.24}, "above_the_valence_band_eV": {"HSE06": 0.34, "screened hybrid": 0.77, "r²SCAN+rVV10": -0.13, "rev-vdW-DF2": -0.16, "r²SCAN+rVV10 with spin–orbit coupling": -0.13}, "below_the_conduction_band_eV": {"HSE06": 2.18, "screened hybrid": 2.82, "r²SCAN+rVV10": 2.09, "rev-vdW-DF2": 1.64, "r²SCAN+rVV10 with spin–orbit coupling": 2.09}}], "agreement_of_the_methods": "HSE06, r²SCAN+rVV10 and rev-vdW-DF2 agree on the sign of the formation energy from the elements, and span 0.20 eV, or 80% of the largest. HSE06, screened hybrid, r²SCAN+rVV10 and rev-vdW-DF2 agree on its charge at mid-gap. From the vacuum, the 3 functionals' (+2/+1) levels span 0.53 eV, or 21% of HSE06's gap. From the vacuum, the 3 functionals' (+1/0) levels span 0.32 eV, or 13% of HSE06's gap. From the vacuum, the 2 functionals' (0/-1) levels span 0.05 eV, or 2% of HSE06's gap. From the vacuum, the 2 functionals' (-1/-2) levels span 0.01 eV, or 0% of HSE06's gap. From the vacuum, the 4 functionals' (+2/0) levels span 0.16 eV, or 6% of HSE06's gap.", "states": [{"charge": 2, "method": "HSE06", "net_spin_μB": 0, "structure": "One S lies 1.63 Å along the normal and 0.75 Å sideways from a site of Sn, with 1 S at 2.04 Å and 1 In at 2.47 Å. From it, that site's other neighbours are 4 S at 3.17, 3.72, 4.05 and 4.13 Å. One In lies 0.79 Å along the normal and 0.14 Å sideways from a site of Sn, with 4 S at 2.44 (×2), 2.45 and 2.47 Å. One H lies 0.84 Å beyond the sheet's outer plane of atoms, leaning from its nearest atom, with 1 S at 1.35 Å. A site of S is empty, and around it Sn–Sn is 4.20 Å, against 3.66 Å in the perfect sheet. The two sites are 2.56 Å apart. The sheet bends by 0.2 Å across the cell. The In and the H are 4.91 Å apart.", "Bader_charges_e": ["S -0.39", "In +1.32", "H +0.05"], "one_electron_levels_in_the_gap_eV": {"HSE06": ["0.15: filled, 91% on S, 7% on Sn"], "r²SCAN+rVV10 with spin–orbit coupling": ["0.10 (×2): filled", "1.83 (×2): empty"]}, "charge_correction_eV": 2.45, "nearest_atoms": ["S 0.79 0.97 1.57", "In 0.26 0.66 -0.82", "H -3.00 -1.22 2.34", "S -1.96 -0.60 1.74", "S 0.36 2.96 1.54", "S -1.85 1.72 -1.41", "S 0.05 -1.67 -1.51", "S 2.15 1.89 -1.77", "S -3.60 -3.67 1.49", "S -5.46 -0.45 1.51", "Sn -1.80 -2.63 0.07", "Sn 1.91 -2.81 -0.26", "Sn -3.63 0.63 0.12", "Sn 3.97 0.84 -0.35", "S 3.62 -1.40 -1.45", "S 3.84 2.74 1.26", "S 5.49 -0.33 1.30", "S 3.68 -3.53 1.36", "S 0.17 -3.57 1.40", "Sn -5.43 -2.56 0.03", "Sn 2.04 3.94 -0.15", "Sn -1.73 3.83 0.03", "S -3.54 -1.47 -1.36"], "next_states_found": [{"higher_by_eV": {"HSE06": 0.04}, "net_spin_μB": 0, "structure": "One In lies 0.77 Å along the normal and 0.29 Å sideways from a site of Sn, with 4 S at 2.44 (×2), 2.46 and 2.52 Å. From it, that site's other neighbours are 2 S at 3.41 and 3.91 Å. One H lies 1.07 Å beyond the sheet's outer plane of atoms, leaning from its nearest atom, with 1 S at 1.35 Å. Of the host's atoms, these have drawn together: S–S from 3.66 to 2.10 Å. Of the host's atoms, these have drawn apart: S–Sn from 2.56 to 3.68 Å. The sheet bends by 0.4 Å across the cell. The In and the H are 4.75 Å apart."}]}, {"charge": 1, "method": "HSE06", "net_spin_μB": 1, "structure": "One In lies 0.73 Å along the normal and 0.27 Å sideways from a site of Sn, with 4 S at 2.46 (×3) and 2.54 Å. From it, that site's other neighbours are 2 S at 3.29 and 3.35 Å. One H lies 1.02 Å beyond the sheet's outer plane of atoms, leaning from its nearest atom, with 1 S at 1.35 Å. The sheet bends by 0.2 Å across the cell. The In and the H are 4.69 Å apart.", "largest_moments_μB": ["S 0.68", "S 0.08"], "Bader_charges_e": ["In +1.35", "H +0.06"], "one_electron_levels_in_the_gap_eV": {"HSE06": ["0.92: down, empty, 93% on S, 5% on Sn"], "r²SCAN+rVV10 with spin–orbit coupling": ["0.10: empty"]}, "charge_correction_eV": 0.63, "nearest_atoms": ["In 1.46 0.81 -0.82", "H -1.46 -0.81 2.47", "S -0.66 -0.22 1.56", "S 2.89 -0.01 1.10", "S 3.26 2.12 -1.84", "S -0.66 1.94 -1.34", "S 1.13 -1.47 -1.69", "S 1.32 3.19 1.43", "S -2.45 -3.35 1.45", "S -4.32 -0.19 1.52", "Sn -0.65 -2.36 -0.07", "Sn -2.52 0.89 0.11", "Sn 4.91 0.92 -0.20", "Sn 3.03 -2.29 -0.14", "Sn -0.63 4.11 0.04", "Sn 3.10 4.11 -0.25", "S 1.21 -3.30 1.37"], "next_states_found": [{"higher_by_eV": {"HSE06": 0.01}, "net_spin_μB": 1, "structure": "One In lies 0.41 Å along the normal and 0.23 Å sideways from a site of Sn, with 5 S at 2.48, 2.52 (×2) and 2.62 (×2) Å. From it, that site's other neighbours are 1 S at 3.22 Å. One H lies 1.07 Å beyond the sheet's outer plane of atoms, leaning from its nearest atom, with 1 S at 1.35 Å. The sheet bends by 0.1 Å across the cell. The In and the H are 4.57 Å apart."}, {"higher_by_eV": {"HSE06": 0.1}, "net_spin_μB": 1, "structure": "One In lies 0.52 Å along the normal and 0.21 Å sideways from a site of Sn, with 5 S at 2.47, 2.50 (×2) and 2.65 (×2) Å. From it, that site's other neighbours are 1 S at 3.61 Å. One H lies 1.83 Å along the normal and 1.13 Å sideways from a site of Sn, with 1 S at 1.35 Å. The sheet bends by 0.2 Å across the cell. The In and the H are 2.75 Å apart."}]}, {"charge": 0, "method": "HSE06", "net_spin_μB": 0, "structure": "One In lies 0.31 Å along the normal and 0.23 Å sideways from a site of Sn, with 5 S at 2.49, 2.55 (×2) and 2.61 (×2) Å. From it, that site's other neighbours are 1 S at 3.16 Å. One H lies 1.03 Å beyond the sheet's outer plane of atoms, leaning from its nearest atom, with 1 S at 1.34 Å. The In and the H are 4.50 Å apart.", "Bader_charges_e": ["In +1.41", "H +0.05"], "one_electron_levels_in_the_gap_eV": {"HSE06": ["0.10: filled, 92% on S, 5% on Sn"], "r²SCAN+rVV10 with spin–orbit coupling": ["0.12 (×2): filled"]}, "nearest_atoms": ["In 1.52 0.87 -0.33", "H -1.52 -0.87 2.50", "S -0.64 -0.37 1.61", "S 3.34 1.93 -1.64", "S 1.35 2.86 1.35", "S 3.15 -0.26 1.35", "S 1.24 -1.41 -1.43", "S -0.61 1.78 -1.43", "S -4.21 -0.30 1.46", "S -2.37 -3.50 1.46", "Sn -0.53 -2.48 0.01", "Sn -2.41 0.78 0.01", "Sn 3.17 3.95 -0.07", "Sn 5.00 0.77 -0.06", "Sn -0.50 3.91 -0.01", "Sn 3.14 -2.39 0.00", "S -2.36 2.87 1.46", "S 1.30 -3.47 1.47"], "next_states_found": [{"higher_by_eV": {"HSE06": 0.08}, "net_spin_μB": 0, "structure": "One In lies 0.43 Å along the normal and 0.21 Å sideways from a site of Sn, with 5 S at 2.48, 2.54 (×2) and 2.63 (×2) Å. From it, that site's other neighbours are 1 S at 3.52 Å. One H lies 1.83 Å along the normal and 1.15 Å sideways from a site of Sn, with 1 S at 1.35 Å. The In and the H are 2.67 Å apart."}]}, {"charge": -1, "method": "HSE06", "net_spin_μB": 1, "structure": "One In lies on a site of Sn, with 6 S at 2.59, 2.61 (×3), 2.63 and 2.72 Å. One H lies 0.92 Å beyond the sheet's outer plane of atoms, leaning from its nearest atom, with 1 S at 1.35 Å. Of the host's atoms, these have drawn apart: S–Sn from 2.56 to 3.03 Å. The In and the H are 3.09 Å apart.", "largest_moments_μB": ["Sn 0.24", "S 0.12", "S 0.12", "S 0.11", "S 0.10"], "Bader_charges_e": ["In +1.45", "H +0.03"], "one_electron_levels_in_the_gap_eV": {"HSE06": ["0.10: up, filled, 92% on S, 6% on Sn", "0.17: up, filled, 92% on S, 5% on Sn", "1.90: up, filled, 65% on S, 32% on Sn", "0.17 (×2): down, filled, 92% on S, 6% on Sn"]}, "charge_correction_eV": 0.58, "nearest_atoms": ["In -0.97 -0.12 0.01", "H 0.97 0.12 2.40", "S 0.97 -1.03 1.68", "S -1.00 -2.26 -1.46", "S 0.96 0.94 -1.41", "S -2.83 0.96 -1.46", "S -2.82 -1.22 1.48", "S -0.94 2.06 1.48", "S 2.76 2.02 1.48", "Sn 2.75 -0.10 0.03", "Sn -4.57 -0.14 0.01", "Sn -2.76 3.02 0.00", "Sn -2.76 -3.30 0.02", "Sn 0.88 3.02 0.01", "Sn 0.86 -3.44 -0.14", "S 4.58 -1.18 1.48"]}, {"charge": -2, "method": "HSE06", "net_spin_μB": 0, "structure": "One In lies on a site of Sn, with 6 S at 2.55, 2.63 (×3), 2.65 and 2.72 Å. One H lies 0.80 Å beyond the sheet's outer plane of atoms, leaning from its nearest atom, with 1 S at 1.36 Å. The In and the H are 3.06 Å apart.", "Bader_charges_e": ["In +1.44", "H +0.01"], "one_electron_levels_in_the_gap_eV": {"HSE06": ["0.25: filled, 92% on S, 6% on Sn", "0.28: filled, 92% on S, 5% on Sn", "1.76: filled, 66% on S, 31% on Sn"], "r²SCAN+rVV10 with spin–orbit coupling": ["0.17 (×2): filled", "0.21 (×2): filled", "1.70 (×2): filled"]}, "charge_correction_eV": 2.35, "nearest_atoms": ["In -0.98 -0.25 0.00", "H 0.98 0.25 2.30", "S 0.96 -1.00 1.76", "S -1.07 -2.36 -1.43", "S 0.96 0.82 -1.42", "S 2.77 1.94 1.46", "S -2.85 0.85 -1.47", "S -2.85 -1.31 1.51", "S -0.95 1.97 1.45", "Sn 2.76 -0.23 0.04", "Sn 0.88 2.90 -0.02", "Sn -4.58 -0.25 0.02", "Sn -2.76 -3.40 0.06", "Sn -2.77 2.91 -0.03", "Sn 0.85 -3.45 0.11"]}], "lowest_neutral_shapes_of_the_search": [{"method": "r²SCAN+rVV10, roughly, in the small cell", "above_the_lowest_eV": 0.0, "net_spin_μB": 0, "structure": "One In lies 0.28 Å along the normal and 0.21 Å sideways from a site of Sn, with 5 S at 2.50, 2.56 (×2) and 2.61 (×2) Å. From it, that site's other neighbours are 1 S at 3.10 Å. One H lies 1.01 Å beyond the sheet's outer plane of atoms, leaning from its nearest atom, with 1 S at 1.35 Å. The In and the H are 4.45 Å apart."}, {"method": "r²SCAN+rVV10, roughly, in the small cell", "above_the_lowest_eV": 0.09, "net_spin_μB": 0, "structure": "One In lies 0.40 Å along the normal and 0.20 Å sideways from a site of Sn, with 5 S at 2.49, 2.54 (×2) and 2.64 (×2) Å. From it, that site's other neighbours are 1 S at 3.47 Å. One H lies 1.83 Å along the normal and 1.12 Å sideways from a site of Sn, with 1 S at 1.35 Å. The In and the H are 2.62 Å apart."}, {"method": "r²SCAN+rVV10, roughly, in the small cell", "above_the_lowest_eV": 0.16, "net_spin_μB": 0, "structure": "One In lies 0.06 Å sideways from a site of Sn, with 6 S at 2.60 (×4), 2.63 and 2.71 Å. One H lies 1.07 Å beyond the sheet's outer plane of atoms, leaning from its nearest atom, with 1 S at 1.35 Å. Of the host's atoms, these have drawn apart: S–Sn from 2.57 to 3.14 Å. The In and the H are 3.14 Å apart."}], "run_times": ["r²SCAN+rVV10 single point in our DFT code (36 atoms): 12 s on 4 vCPUs (AMD EPYC).", "r²SCAN+rVV10 rough relaxations of the search, up to eight in turn, in our DFT code, 18 runs (37 atoms): 121 to 1,089 s each on 4 vCPUs (AMD EPYC, AMD EPYC 9755).", "relaxations with a learned potential, and not DFT (37 atoms): 11 s on one shared H100.", "r²SCAN+rVV10 single point in our DFT code, 6 runs (108 to 109 atoms): 35 to 157 s each on 16 vCPUs (AMD EPYC, AMD EPYC 9755).", "r²SCAN+rVV10 relaxation in our DFT code, 15 runs (109 atoms): 149 to 552 s each on 16 vCPUs (AMD EPYC 9755, Intel Xeon 6975P-C).", "HSE06 single point in our DFT code (108 atoms): 15 s on one H200.", "HSE06 relaxation in our DFT code, 15 runs (109 atoms): 13 to 38 s each on one H100.", "HSE06 search for a lower electronic state in our DFT code, 8 runs (109 atoms): 39 to 42 s each on one H100.", "r²SCAN+rVV10 search for a lower electronic state in our DFT code, 6 runs (109 atoms): 249 to 447 s each on 16 vCPUs (AMD EPYC 9755, Intel Xeon 6975P-C, Intel Xeon Platinum 8375C).", "screened hybrid single point in our DFT code (108 atoms): 28 s on one H200.", "screened hybrid single point with a search for a lower electronic state in our DFT code, 5 runs (109 atoms): 47 to 125 s each on one H100.", "rev-vdW-DF2 single point in our DFT code (108 atoms): 37 s on 16 vCPUs (AMD EPYC).", "rev-vdW-DF2 relaxation with a search for a lower electronic state in our DFT code, 5 runs (109 atoms): 176 to 481 s each on 16 vCPUs (AMD EPYC 9755).", "r²SCAN+rVV10 spin–orbit single point in our DFT code (108 atoms): 14 s on one H200.", "r²SCAN+rVV10 spin–orbit single point with a search for a lower electronic state in our DFT code, 4 runs (109 atoms): 13 to 31 s each on one H100."]}